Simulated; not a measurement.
{"series": "Capture at the (-1/-2) level of Al_Ga in wurtzite GaN, alone and with a neighbouring defect", "what_changes": "the neighbour", "about": "These values are gathered from the members' own records, and the series may have further members that aren't given here. A pair of members is compared in the methods that have both. The methods disagree on it if two put it in opposite orders, each by more than any stated margin, and it's otherwise too close to tell if one is within that margin. Signs are counted likewise. A percentage is null where the mean size is within the margin. Agreement between methods doesn't show that they're right.", "quantities": [{"quantity": "the level above the valence band, in eV", "methods_and_checks": ["DFT, in supercells of 120 to 224 sites, with the screened hybrid HSE06, r²SCAN with 1/ε∞ of exact exchange (DD-r²SCAN), the middle-range hybrid HISS and plain r²SCAN. Each has its own band edges and its own curves, along the line between the two charges' minima. A small v is a vacancy. HSE06's levels passed their lab check, missing 55 measured ones, mostly in Si, Ge and GaN, by 0.13 eV on average (10% of the gap), while HISS's and r²SCAN's failed it. HSE06's differences within a host missed by 0.14 eV, nearly their own mean size, its only three in oxides were about 0.4 eV too shallow, and no gate oxide or silicon nitride was checked."], "members": [{"member": "Al_Ga–v_Ga", "note": "Its own record has further notes.", "HSE06": 1.8, "DD-r²SCAN": 2.09, "HISS": 2.23, "r²SCAN": 1.34}, {"member": "Al_Ga–Li_Ga", "note": "Its own record has further notes.", "HSE06": 1.16, "DD-r²SCAN": 1.45, "HISS": 1.59}]}, {"quantity": "the mean of the two charges' relaxation energies, in eV", "methods_and_checks": ["DFT, in supercells of 120 to 224 sites, with the screened hybrid HSE06, r²SCAN with 1/ε∞ of exact exchange (DD-r²SCAN), the middle-range hybrid HISS and plain r²SCAN. Each has its own band edges and its own curves, along the line between the two charges' minima. A small v is a vacancy. These missed their lab check: 20 in HSE06, mostly in GaN, were too large by 0.17 eV on average (53% of their mean), as an offset and not a factor, though changes within a host were good to 28%."], "members": [{"member": "Al_Ga–v_Ga", "note": "Its own record has further notes.", "DD-r²SCAN": 0.61, "HISS": 0.71}, {"member": "Al_Ga–Li_Ga", "note": "Its own record has further notes. r²SCAN's rests on an extended curve.", "HSE06": 0.69, "DD-r²SCAN": 0.75, "HISS": 0.88, "r²SCAN": 0.48}]}, {"quantity": "the classical barrier to capturing an electron, in eV, where the level is in the gap and the curves give one under 2.5", "methods_and_checks": ["DFT, in supercells of 120 to 224 sites, with the screened hybrid HSE06, r²SCAN with 1/ε∞ of exact exchange (DD-r²SCAN), the middle-range hybrid HISS and plain r²SCAN. Each has its own band edges and its own curves, along the line between the two charges' minima. A small v is a vacancy. These missed their lab check: half of 16 in HSE06 were 0.12 to 2.3 eV where the measured activation energy is under 0.09, so a high one doesn't show that the real capture is slow."], "members": [{"member": "Al_Ga–v_Ga", "note": "Its own record has further notes. HSE06's is 0.3 to 0.4, by where the extension begins. DD-r²SCAN's and HISS's rest on an extended curve. In HSE06 the range of the electron's barrier includes an extension from a point at which two orbitals seem to mix, which tends to be too high. In r²SCAN the carrier moves to other atoms on the way to the conduction band, and the curves follow it."}, {"member": "Al_Ga–Li_Ga", "note": "Its own record has further notes."}]}, {"quantity": "the classical barrier to capturing a hole, in eV, where the level is in the gap and the curves give one under 2.5", "methods_and_checks": ["DFT, in supercells of 120 to 224 sites, with the screened hybrid HSE06, r²SCAN with 1/ε∞ of exact exchange (DD-r²SCAN), the middle-range hybrid HISS and plain r²SCAN. Each has its own band edges and its own curves, along the line between the two charges' minima. A small v is a vacancy. These missed their lab check: half of 16 in HSE06 were 0.12 to 2.3 eV where the measured activation energy is under 0.09, so a high one doesn't show that the real capture is slow."], "members": [{"member": "Al_Ga–v_Ga", "note": "Its own record has further notes. HSE06's, DD-r²SCAN's, HISS's and r²SCAN's rest on an extended curve."}, {"member": "Al_Ga–Li_Ga", "note": "Its own record has further notes. HSE06's, HISS's and r²SCAN's rest on an extended curve.", "r²SCAN": 0.08}]}]}